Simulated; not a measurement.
{"formula": "SrLaNi8B2", "space_group": "P6/mmm", "property": "optical response and colour of a metal", "method": {"name": "r²SCAN", "program": "dft", "known_error": "In our tests on 21 metals, its reflectance near 633 nm missed the measured one by 4 percentage points in the median, but by 19 to 28 in copper, TiN and AuAl₂, and in an earlier test by 38 in VN."}, "notes": ["The spectrum is that of independent particles, without local fields or spin–orbit coupling. The free electrons' damping isn't calculated, but taken as 0.1 eV. The transitions between bands are smeared by 0.1 eV, and their lifetimes, which would smooth peaks and dips, are left out.", "A reflectance is a flat surface's at normal incidence, and the colour is that of its mirror reflection in daylight. They and ε are means over polarisations. The film is free-standing and has that mean ε, and the sunlight is AM1.5G. The sphere is far smaller than the wavelength, and a value for a range is a mean over photon energy. The dip is the lowest clear local minimum from 390 to 750 nm, and its place is only rough.", "r²SCAN misplaces the f levels of La, so the transitions from or to them are unreliable.", "The lowest plasmon is taken as the first energy at which ε₁ rises through zero with an ε₂ under 2, or under 5 if that zero is sharp. The strongest peak of energy loss can lie far higher. Over 8 eV ε₁ often grazes zero, so the plasmon can be many eV wide, and another zero could have counted. Its energy hasn't been tested against measurement."], "structure": {"cell": {"a": 5.087, "c": 6.849}, "sites": [["Sr", "1a", 0, 0, 0], ["La", "1b", 0, 0, 0.5], ["Ni", "2d", "1/3", "2/3", 0.5], ["Ni", "6i", 0.5, 0, 0.2039], ["B", "2c", "1/3", "2/3", 0]], "relaxed_in": "r²SCAN", "starting_structure": "a calculated one, made by putting other elements into a structure from the Materials Project or the Crystallography Open Database and relaxing it with the learned potential PET-OMat"}, "values": {"unscreened_plasma_energy_of_free_electrons_eV": 3.0, "least_unscreened_plasma_energy_over_polarisations_eV": 2.08, "polarisation_of_plasmon_and_onset": "along c", "lowest_plasmon_eV": 11.26, "interband_onset_eV": null, "reflectance_percent": {"450 nm": 51, "550 nm": 60, "633 nm": 57, "650 nm": 56}, "permittivity_at_633_nm": {"ε1": -0.08, "ε2": 25}, "dip_in_reflectance": {"wavelength_nm": 740, "reflectance_percent": 55}, "interband_ε2": {"0.5 eV": 62, "0.75 eV": 50, "1 eV": 52, "1.25 eV": 35, "1.5 eV": 24, "2 eV": 25, "3 eV": 12, "5 eV": 7.3}, "plasmonic_quality_−ε1/ε2_at_633_nm": 0.0, "colour_CIELAB": {"L*": 81, "a*": -4, "b*": 7, "C*": 8}, "sunlight_absorbed_by_an_opaque_piece_percent": 40, "daylight_through_a_10_nm_film_percent": 21, "width_of_hyperbolic_range_eV": 0.0, "absorption_of_a_small_sphere_in_water_um2_per_um3": {"400 to 700 nm": 17, "700 to 1350 nm": 4.9}, "mean_interband_ε2_from_800_to_2500_nm": 44}, "ground_state": {"method": "r²SCAN", "program": "dft", "energy_above_hull_meV_per_atom": 1, "magnetic_order": "none"}, "notes_on_the_results": {"notes": ["The free electrons' plasma energy is 3.00 eV (2.1 across c and 4.3 along c). The plasmon is given for light polarised along c, where the crystal conducts best. That polarisation's ε₁ first rises through zero at 1.56 eV, but with an ε₂ of 23 that is too damped to count as a plasmon. The lowest zero that is sharp, or has little loss, is the plasmon at 11.26 eV.", "Up to 8 eV, the mean ε₂ of the transitions between bands has a local peak of 62 at 0.5 eV. For light polarised along c, the ε₂ of the transitions between bands is already over 1 at 0.3 eV, the lowest energy that is looked at, so no onset is given. A clear window, in which it stays under 1 just above the plasmon, is looked for only where the plasmon lies under 5 eV.", "At 633 nm, by axis, ε is 2.4 + 23i across c and −5.0 + 29i along c. Depending on the polarisation, it reflects 54% across c and 63% along c, a contrast of 8 points by the unrounded values.", "The absorption of a small sphere of it in water has no strong, clear peak between 0.5 and 5 eV, but rises to 73 μm² per μm³ by 5 eV. The sphere's plasmon needs ε₁ near −3.5 and a small ε₂.", "From 0.3 eV, the lowest energy that is looked at, to 1.04 eV, ε₁ is negative for one polarisation and positive for another, and that is the widest of several such stretches. But to count as hyperbolic it has to be larger in size than ε₂ in both, and no such range is 0.05 eV wide. Within that stretch it comes nearest at 0.47 eV, where ε is 54 + 64i across c and −72 + 83i along c."]}, "run_times": {"this_property": ["r²SCAN single point with independent-particle optics (12 atoms, 567 k-points, 193 bands, k·p interpolation between the k-points): 3.8 min on 4 vCPUs (AMD EPYC)."]}}